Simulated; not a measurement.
{"formula": "CsGaTiO4", "space_group": "Cm", "property": "lattice thermal conductivity", "of": {"temperature_K": 600}, "method": {"name": "the phonons' Boltzmann equation by relaxation times, with three-phonon and isotope scattering, and wave-like tunnelling between branches, on forces from r²SCAN", "program": "The DFT code and phono3py 4.13, with our own scripts for the force constants", "known_error": "In our tests near 300 K, some in PBEsol, crystals that were too anharmonic for this method or had imaginary modes came out at 0.3 to 4 times the measured value."}, "notes": ["The crystal is taken as perfectly ordered, and any mixing of its elements on one kind of site, as in a solid solution, would usually lower the conductivity, and greatly if their masses differ widely.", "An element's sites are numbered in the order in which the structure lists them.", "Wavevectors q are in the reciprocal axes of the conventional cell.", "The remaining notes are on the crystal's structure and ground state.", "In a wide-gap oxide of Ti, V, Nb, Ta, Mo or W, the gap in r²SCAN is typically 0 to 15% below the measured edge of absorption, by our tests."], "caution": "Some of these results are doubtful; see the notes after them.", "values": {"conductivity_W_per_m_K": null}, "structure": {"cell": {"a": 11.415, "b": 9.436, "c": 5.694, "beta": 120.33}, "sites": [["Cs", "2a", 0, 0, 0], ["Cs", "2a", 0.4207, 0, 0.9087], ["Ga", "4b", 0.1251, 0.312, 0.6321], ["Ti", "4b", 0.293, 0.3073, 0.3043], ["O", "2a", 0.6005, 0, 0.6004], ["O", "2a", 0.7798, 0, 0.2951], ["O", "4b", 0.171, 0.2374, 0.3896], ["O", "4b", 0.2551, 0.2468, 0.9726], ["O", "4b", 0.4624, 0.2635, 0.5661]], "relaxed_in": "r²SCAN", "starting_structure": "a guess, made by putting other elements into another crystal's structure, and relaxing or resizing it with learned potentials"}, "ground_state": {"method": "r²SCAN", "program": "dft", "energy_above_hull_meV_per_atom": 0, "magnetic_order": "none"}, "notes_on_the_results": {"notes": ["The conductivity isn't settled, since the fitted force constants give imaginary phonons, among them one of 13i cm⁻¹ at the zone-boundary point q = (1, 0, 0) (in the Brillouin zone of Cm), with 49% of its kinetic energy on O (16% on O1 and 12% on O5) and 42% on Cs (41% on Cs1), so the crystal may be unstable at 0 K in this method, though the error from the fit or the k-points can be as large in a soft mode.", "With the imaginary modes simply left out, phono3py gives 1.0 W/(m K) at 600 K, as a mean over directions, with principal values from 0.85 to 1.1. That is by relaxation times and tunnelling, and without four-phonon scattering. It may be far off, and counts as no value. In our test in DFT, five real crystals with modes of up to 110i cm⁻¹ came out at 0.3 to 1.9 times their measured conductivities.", "In its harmonic spectrum, by frozen waves, a mode at Γ or on the zone's boundary is too soft, beside the calculation's noise, to be sure of its frequency or that it's real.", "The remaining notes are on the crystal's structure and ground state.", "The crystal's relaxation moved far from the starting structure."]}, "run_times": {"this_property": ["Drawing of randomly displaced supercells: 2 s on 4 vCPUs (AMD EPYC).", "r²SCAN single point, 60 runs: from 22 s (42 atoms, 6 k-points) to 47 s (42 atoms, 2×2×2 k-mesh) on 4 vCPUs (Intel Xeon), summing to 34 min.", "r²SCAN single point, 86 runs: from 6 s (56 atoms, 6 k-points) to 31 s (70 atoms, 2×2×2 k-mesh) on 16 vCPUs, summing to 20 min.", "r²SCAN DFPT permittivity and Born charges with their ground state (14 atoms, 32 k-points, further k-points of its own for the field's response): 15 s on 16 vCPUs (Intel Xeon).", "phono3py, harmonic phonons, after a fit of force constants to given forces (14 atoms, 450 q-points): 4.9 min on 16 vCPUs (AMD EPYC).", "phono3py, phonon Boltzmann transport by relaxation times with three-phonon scattering, after a fit of force constants to given forces (14 atoms, 450 q-points): 5.9 min on 16 vCPUs (Intel Xeon).", "Together these used 11 vCPU-hours."]}}